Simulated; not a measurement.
{"formula": "La6Pd13Zn4", "space_group": "Im-3m", "property": "orbital make-up of the electronic states", "method": {"name": "r²SCAN, with Löwdin's projections of the states", "program": "our DFT code", "known_error": "In our tests on 61 crystals, our DFT code and VASP agreed within 0.05 eV on a centre and 1 point on a share nine times in ten, but another choice of orbitals often changes a share by 10 to 60% of itself, and typically moves a centre by 0.1 eV, or by 0.3 for an early metal's d and 0.7 for a metal's p."}, "notes": ["Our DFT code projects the states on free atoms' orbitals, made orthogonal by Löwdin's method, and our own script averages over energy, so counts and shares are approximate.", "A shell's centre is the mean energy of the middle 80% of its filled states, over all its element's atoms, and its marks are the means around their 10% and 90% points. Its count includes its share of the bonds, so a formally empty shell has one too.", "In our tests against measurement (in arXiv:1505.05245 and arXiv:2007.11150), r²SCAN put the d states of Zn and Cd 1.6 to 3.2 eV too high.", "Energies are from the Fermi level, and states are counted down to −12 eV, or −17 for La 5d and Zn 3d. A shell may have gaps between its marks, so its centre is a mean and needn't be a level. Weight in a distant band can pull a mark far out, and the centre too.", "Densities of states are of both spins, and are converged to about 5%, except beside narrow peaks and in dips. Those at the Fermi level are averaged over about 0.1 eV, so beside a steep edge they take in its tail.", "The rest of the states lies in shells that aren't named, such as most elements' outer s, or in no orbital, as between the atoms. Most metals' empty p shells aren't projected on, so their neighbours' counts and shares take in part of that weight.", "The d shell of La is wide enough to take in part of the neighbours' states, so its weight in the filled states and at the Fermi level can be too high.", "The f shell of La is empty in the free atom, so its count is mixed in from other states, and its weight in the filled states and at the Fermi level depends much on the projection."], "structure": {"cell": {"a": 9.713}, "sites": [["La", "12e", 0.3046, 0, 0], ["Pd", "2a", 0, 0, 0], ["Pd", "24h", 0, 0.3286, 0.3286], ["Zn", "8c", 0.25, 0.25, 0.25]], "relaxed_in": "r²SCAN", "starting_structure": "a calculated one from the Materials Project"}, "values": {"filled_shells": {"La 5d": {"electrons_per_atom": 2.1, "centre_eV": -2.63, "lower_mark_eV": -4.9, "upper_mark_eV": -0.3}, "La 4f": {"electrons_per_atom": 0.2, "centre_eV": -2.62, "lower_mark_eV": -4.2, "upper_mark_eV": -0.4}, "Pd 4d": {"electrons_per_atom": 9.3, "centre_eV": -3.14, "lower_mark_eV": -4.4, "upper_mark_eV": -1.8}, "Zn 3d": {"electrons_per_atom": 10.0, "centre_eV": -7.3, "lower_mark_eV": -7.4, "upper_mark_eV": -7.1}}, "states_at_the_fermi_level_per_eV_per_atom": 0.39, "mean_states_per_eV_per_atom_in_ranges_from_the_fermi_level": {"−1.5 to 0 eV": 0.4, "−0.3 to 0 eV": 0.47, "0 to 0.3 eV": 0.33, "0 to 1.5 eV": 0.63}, "shares_at_the_fermi_level_percent": {"La 5d": 43, "Pd 4d": 15, "La 4f": 4, "the rest": 38}, "states_at_the_fermi_level_per_eV_per_atom_of_its_element": {"La 5d": 0.64, "La 4f": 0.058, "Pd 4d": 0.1, "Zn 3d": 0.007}}, "ground_state": {"method": "r²SCAN", "program": "our DFT code", "energy_above_hull_meV_per_atom": 0, "magnetic_order": "none"}, "notes_on_the_results": {"notes": ["Within 1.5 eV of the Fermi level the density of states, per eV and atom and averaged over about 0.1 eV, is highest (1.53) at +1.05 eV. It stays above half of that from +0.88 to +1.23 eV. Within 1.5 eV of the Fermi level it is lowest (0.26) at −0.45 eV."]}, "run_times": {"this_property": ["Our DFT code, r²SCAN single point with density of states (23 atoms, 5×5×5 k-mesh, 10×10×10 k-mesh for the density of states): 42 s on 16 vCPUs (AMD EPYC)."]}}